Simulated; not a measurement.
{"layers_of": "CH3", "formula": "CH3", "series": "Only the coverage changes.", "face": "Cu(111)", "about": "Part of a network of reactions for the thermal atomic layer deposition of Cu on itself. The slab was cut from the crystal at rev-vdW-DF2's lattice (a = 3.608 Å), and is 6.2 Å thick, with its lowest 50% of atoms held. In rev-vdW-DF2's tests of this slab with Cl, CO and an adatom, a finer k-mesh than the energies' moved an energy of adsorption by up to 0.02 eV (1.4%), a wider cell (where the site was the same) by 0.03 eV (2.2%), and more held layers by 0.04 eV (3.0%), where the percentages are of those energies' mean size.", "method": "Plane-wave PAW DFT in our DFT code. rev-vdW-DF2 made the structures and vibrations, from starts that learned potentials proposed, and r²SCAN+rVV10, optB88-vdW and RPBE are single points on those structures. optB88-vdW is close kin to rev-vdW-DF2, so their agreement shows little. RPBE has no dispersion, so it binds large fragments too weakly, to the slab and to each other. A star marks what is adsorbed. Energies are electronic, with no zero-point energy unless they say so. PET-MAD ran with D3 dispersion. The slab is Cu64, with its lowest 32 atoms held, in a cell of 0.90 nm² by 22.5 Å, with a dipole correction. Its k-mesh is 2×2 shifted for structures and 4×4 shifted for energies, which are extrapolated from a Gaussian smearing of 0.2 eV. Each energy had a search for lower electronic states. rev-vdW-DF2's also tested for a magnet, and the other methods have spin only where it found one. Each layer is the lowest that was found with every copy whole and touching the slab, and with no atom of the slab over about 1.8 Å from its site. It has to repeat with the cell, so an order that doesn't fit is missed. Copies may not come within bonding distance, of about 1.25 single bonds, except by metal, Si or B atoms, or as bare P. Nothing here tests a layer against breaking up, or against a compound of the film.", "known_errors": ["Against 9 binding energies of H, O and small molecules on Ru, Rh and Ir, derived from measurements, the mean absolute error was 0.33 eV (29% of the mean size) in rev-vdW-DF2, 0.49 (43%) in r²SCAN+rVV10, 0.33 (29%) in optB88-vdW and 0.29 (25%) in RPBE. In rev-vdW-DF2, all of them were too strong. RPBE's error is mostly that of NH₃ and two alkanes, which it binds too weakly or not at all. In rev-vdW-DF2, 7 differences between them of over 0.2 eV (0.61 on average) were 25% off, and 100% had the right sign. So rev-vdW-DF2 missed our pass mark (0.2 eV and 25%, with differences under 50% off and 85% right in sign). Trends between faces are barely tested. No measured case had a halogen, a precursor or a large ligand, or was on Mo or a compound.", "Against the 7 densest layers seen in vacuum on Ru and Rh, the mean absolute error was 0.10 of a layer (17% of the mean size) in rev-vdW-DF2, 0.14 (23%) in r²SCAN+rVV10, 0.10 (17%) in optB88-vdW and 0.08 (14%) in RPBE. Ours end where one more molecule binds by under 30 kT, partly at assumed temperatures, and Cl's and Br's were 56% and 31% too dense in rev-vdW-DF2, though slow sticking may limit the measured ones. Against 2 measured falls of binding with coverage on Ru, the mean absolute error was 0.18 eV (41% of the mean size) in rev-vdW-DF2, 0.15 (34%) in r²SCAN+rVV10, 0.18 (40%) in optB88-vdW and 0.07 (16%) in RPBE. So rev-vdW-DF2 met our pass mark (20% in the layers, and 0.2 eV and 50% in the falls). No measured case was of a large ligand, or on Mo or a compound.", "For 42 random fragments and faces, a search twice as long from another seed differed by 0.010 eV a copy on average over 216 counts (4% of their mean change with coverage), and 0.24 at worst, where no atom of the slab had moved by over 0.8 Å. Where one had, it was 0.037 eV a copy on average over 69 counts (11% of their mean change with coverage), and 0.23 at worst.", "In 54 random cases with no spin in the narrower cells, VASP's r²SCAN+rVV10 gave the changes in a copy's mean energy with coverage within 0.011 eV of this program's on average (2.4% of their mean size), and 0.05 eV at worst."], "search": "At each count the learned potential PET-MAD began 64 to 96 relaxations, of ordered and random arrangements and of changes to the lowest. Another learned potential also ranked the lowest, with short anneals. DFT relaxed up to 5 of each count, and a lower one may exist.", "reaction": "CH3(g) → CH3*", "how_to_read": "A further copy's energy is the mean for those added since the row before. Structures have z from the clean slab's highest atom, and leave out H. Distances between copies leave out H. Only the last listed copy vibrates, with everything else still, and it needn't be a typical one.", "clean_face_in_rev-vdW-DF2": {"sides_Å": [[10.2, 0.0], [-5.1, 8.84]], "repeats_of_its_smallest_cell": 16, "work_function_eV": 5.02, "highest_atoms_Å": "Cu -0.03 1.49 -2.06; Cu -1.30 3.70 -2.06; Cu -2.58 5.91 -2.06; Cu -3.85 8.12 -2.06; Cu 2.52 1.49 -2.06; Cu 1.25 3.70 -2.06; Cu -0.03 5.91 -2.06; Cu -1.30 8.12 -2.06; Cu 5.08 1.49 -2.06; Cu 3.80 3.70 -2.06; Cu 2.52 5.91 -2.06; Cu 1.25 8.12 -2.06; Cu 7.63 1.49 -2.06; Cu 6.35 3.70 -2.06; Cu 5.07 5.91 -2.06; Cu 3.80 8.12 -2.06; Cu 1.24 0.75 0.00; Cu -0.03 2.96 0.00; Cu -1.31 5.17 0.00; Cu -2.58 7.38 0.00; Cu 3.80 0.75 0.00; Cu 2.52 2.96 0.00; Cu 1.24 5.17 0.00; Cu -0.03 7.38 0.00; Cu 6.35 0.75 0.00; Cu 5.07 2.96 0.00; Cu 3.80 5.17 0.00; Cu 2.52 7.38 0.00; Cu 8.90 0.75 0.00; Cu 7.62 2.96 0.00; Cu 6.35 5.17 0.00; Cu 5.07 7.38 0.00"}, "layers": [{"copies": 1, "per_nm²": 1.1, "each_further_copy_eV": {"rev-vdW-DF2": -1.63, "r²SCAN+rVV10": -1.69, "optB88-vdW": -1.55, "RPBE": -1.06, "range": "0.63 eV, 42% of their mean size (0.14 eV without RPBE)", "signs": "agree"}, "in_rev-vdW-DF2": {"copies_by_their_bonds": {"C to 3 Cu": 1}, "bonds_to_the_slab_Å": {"C–Cu": "2.23 to 2.24"}, "mean_bader_charge_e": -0.3, "work_function_eV": 4.67, "largest_move_of_a_slab_atom_Å": 0.06, "the_last_copy's_wavenumbers_cm-1": "136 143 281 316 530 539 1160 1353 1355 2860 2919 2924", "structure_Å": "C 3.78 8.13 1.75"}}, {"copies": 3, "per_nm²": 3.3, "each_further_copy_eV": {"rev-vdW-DF2": -1.64, "r²SCAN+rVV10": -1.69, "optB88-vdW": -1.57, "RPBE": -1.04, "range": "0.65 eV, 44% of their mean size (0.12 eV without RPBE)", "signs": "agree"}, "mean_of_all_copies_eV": {"rev-vdW-DF2": -1.64, "r²SCAN+rVV10": -1.69, "optB88-vdW": -1.57, "RPBE": -1.05}, "in_rev-vdW-DF2": {"copies_by_their_bonds": {"C to 3 Cu": 3}, "bonds_to_the_slab_Å": {"C–Cu": "2.21 to 2.27"}, "to_the_nearest_other_copy_Å": "3.83 to 3.87", "mean_bader_charge_e": -0.32, "work_function_eV": 4.18, "largest_move_of_a_slab_atom_Å": 0.06, "the_last_copy's_wavenumbers_cm-1": "131 141 291 308 517 538 1148 1357 1363 2856 2915 2927", "structure_Å": "C 3.79 3.66 1.75; C 5.06 10.38 1.75; C 7.60 4.39 1.74"}}, {"copies": 4, "per_nm²": 4.4, "each_further_copy_eV": {"rev-vdW-DF2": -1.64, "r²SCAN+rVV10": -1.68, "optB88-vdW": -1.58, "RPBE": -1.03, "range": "0.65 eV, 44% of their mean size (0.10 eV without RPBE)", "signs": "agree"}, "mean_of_all_copies_eV": {"rev-vdW-DF2": -1.64, "r²SCAN+rVV10": -1.69, "optB88-vdW": -1.57, "RPBE": -1.04}, "in_rev-vdW-DF2": {"copies_by_their_bonds": {"C to 3 Cu": 4}, "bonds_to_the_slab_Å": {"C–Cu": "2.20 to 2.33"}, "to_the_nearest_other_copy_Å": "3.88 to 3.96", "mean_bader_charge_e": -0.33, "work_function_eV": 4.01, "largest_move_of_a_slab_atom_Å": 0.07, "the_last_copy's_wavenumbers_cm-1": "124 139 283 310 528 537 1144 1362 1362 2856 2919 2924", "structure_Å": "C 1.23 3.62 1.76; C 5.10 4.44 1.74; C 1.15 -0.66 1.76; C 7.67 1.53 1.75"}}, {"copies": 5, "per_nm²": 5.5, "each_further_copy_eV": {"rev-vdW-DF2": -1.54, "r²SCAN+rVV10": -1.51, "optB88-vdW": -1.52, "RPBE": -0.93, "range": "0.61 eV, 44% of their mean size (0.03 eV without RPBE)", "signs": "agree"}, "mean_of_all_copies_eV": {"rev-vdW-DF2": -1.62, "r²SCAN+rVV10": -1.65, "optB88-vdW": -1.56, "RPBE": -1.02}, "in_rev-vdW-DF2": {"copies_by_their_bonds": {"C to 3 Cu": 4, "C to 1 Cu": 1}, "bonds_to_the_slab_Å": {"C–Cu": "2.01 to 2.29"}, "to_the_nearest_other_copy_Å": "3.51 to 3.83", "mean_bader_charge_e": -0.32, "work_function_eV": 4.05, "largest_move_of_a_slab_atom_Å": 0.15, "the_last_copy_is_bonded": "C to 3 Cu", "the_last_copy's_wavenumbers_cm-1": "144 154 287 311 529 551 1147 1357 1365 2853 2907 2942", "structure_Å": "C -0.06 4.35 1.73; C 7.45 6.88 2.09; C 2.50 1.53 1.73; C 6.40 2.24 1.74; C 3.79 8.16 1.74"}}, {"copies": 6, "per_nm²": 6.7, "each_further_copy_eV": {"rev-vdW-DF2": -1.54, "r²SCAN+rVV10": -1.52, "optB88-vdW": -1.52, "RPBE": -0.85, "range": "0.69 eV, 51% of their mean size (0.02 eV without RPBE)", "signs": "agree"}, "mean_of_all_copies_eV": {"rev-vdW-DF2": -1.61, "r²SCAN+rVV10": -1.63, "optB88-vdW": -1.55, "RPBE": -0.99}, "in_rev-vdW-DF2": {"copies_by_their_bonds": {"C to 3 Cu": 3, "C to 2 Cu": 2, "C to 1 Cu": 1}, "bonds_to_the_slab_Å": {"C–Cu": "2.00 to 2.35"}, "to_the_nearest_other_copy_Å": "3.42 to 3.81", "mean_bader_charge_e": -0.32, "work_function_eV": 4.08, "largest_move_of_a_slab_atom_Å": 0.14, "the_last_copy_is_bonded": "C to 3 Cu", "the_last_copy's_wavenumbers_cm-1": "136 157 267 313 525 545 1146 1365 1371 2868 2931 2956", "structure_Å": "C 6.01 2.20 1.78; C 2.46 1.52 1.74; C -3.78 6.51 1.73; C -0.80 4.13 1.86; C 8.97 0.52 2.12; C 2.58 5.81 1.74"}}, {"copies": 7, "per_nm²": 7.8, "each_further_copy_eV": {"rev-vdW-DF2": -1.55, "r²SCAN+rVV10": -1.44, "optB88-vdW": -1.57, "RPBE": -0.88, "range": "0.69 eV, 51% of their mean size (0.13 eV without RPBE)", "signs": "agree"}, "mean_of_all_copies_eV": {"rev-vdW-DF2": -1.6, "r²SCAN+rVV10": -1.6, "optB88-vdW": -1.56, "RPBE": -0.98}, "in_rev-vdW-DF2": {"copies_by_their_bonds": {"C to 1 Cu": 3, "C to 3 Cu": 3, "C to 2 Cu": 1}, "bonds_to_the_slab_Å": {"C–Cu": "2.00 to 2.36"}, "to_the_nearest_other_copy_Å": "3.37 to 3.87", "mean_bader_charge_e": -0.3, "work_function_eV": 4.29, "largest_move_of_a_slab_atom_Å": 0.14, "the_last_copy_is_bonded": "C to 1 Cu", "the_last_copy's_wavenumbers_cm-1": "125 150 199 407 588 611 1091 1389 1398 2931 3009 3019", "structure_Å": "C 6.11 4.93 2.11; C -1.30 2.23 1.72; C -0.26 6.00 1.74; C -3.71 8.25 1.72; C 2.40 3.29 2.10; C 5.12 1.31 1.72; C 2.82 7.32 2.11"}}, {"copies": 8, "per_nm²": 8.9, "each_further_copy_eV": {"rev-vdW-DF2": -0.9, "r²SCAN+rVV10": -0.85, "optB88-vdW": -0.86, "RPBE": 0.03, "range": "0.93 eV, 141% of their mean size (0.05 eV without RPBE)", "signs": "too near zero to tell"}, "mean_of_all_copies_eV": {"rev-vdW-DF2": -1.51, "r²SCAN+rVV10": -1.51, "optB88-vdW": -1.47, "RPBE": -0.85}, "in_rev-vdW-DF2": {"copies_by_their_bonds": {"C to 1 Cu": 4, "C to 3 Cu": 3, "C to 2 Cu": 1}, "bonds_to_the_slab_Å": {"C–Cu": "2.00 to 2.36"}, "to_the_nearest_other_copy_Å": "3.09 to 3.33", "mean_bader_charge_e": -0.29, "work_function_eV": 4.43, "largest_move_of_a_slab_atom_Å": 0.14, "the_last_copy_is_bonded": "C to 1 Cu", "the_last_copy's_wavenumbers_cm-1": "107 199 315 403 604 613 1098 1389 1412 2935 3015 3023", "structure_Å": "C -2.54 7.30 2.13; C 2.38 1.66 1.70; C 5.67 2.84 2.05; C 0.56 8.45 1.81; C 4.94 5.92 1.66; C -1.21 3.73 1.69; C 1.67 5.39 2.07; C 8.97 0.42 2.10"}}, {"copies": 9, "per_nm²": 10.0, "each_further_copy_eV": {"rev-vdW-DF2": -0.79, "r²SCAN+rVV10": -0.81, "optB88-vdW": -0.72, "RPBE": 0.18, "range": "0.99 eV, 158% of their mean size (0.09 eV without RPBE)", "signs": "differ, but only by RPBE's"}, "mean_of_all_copies_eV": {"rev-vdW-DF2": -1.43, "r²SCAN+rVV10": -1.43, "optB88-vdW": -1.39, "RPBE": -0.74}, "in_rev-vdW-DF2": {"copies_by_their_bonds": {"C to 2 Cu": 5, "C to 1 Cu": 4}, "bonds_to_the_slab_Å": {"C–Cu": "2.00 to 2.31"}, "to_the_nearest_other_copy_Å": "3.33 to 3.38", "mean_bader_charge_e": -0.28, "work_function_eV": 4.45, "largest_move_of_a_slab_atom_Å": 0.14, "the_last_copy_is_bonded": "C to 2 Cu", "the_last_copy's_wavenumbers_cm-1": "251 253 330 360 555 607 1125 1397 1426 2950 3037 3079", "structure_Å": "C -2.62 6.67 2.01; C 2.49 3.64 2.02; C 4.19 6.62 1.79; C 7.56 0.75 1.80; C -0.93 3.71 1.78; C 4.19 0.74 2.07; C 0.78 0.74 2.06; C 5.90 3.76 1.79; C 0.81 6.56 1.78"}}, {"copies": 10, "per_nm²": 11.1, "each_further_copy_eV": {"rev-vdW-DF2": 1.6, "r²SCAN+rVV10": 1.8, "optB88-vdW": 1.66, "RPBE": 2.56, "range": "0.96 eV, 50% of their mean size (0.20 eV without RPBE)", "signs": "agree"}, "mean_of_all_copies_eV": {"rev-vdW-DF2": -1.13, "r²SCAN+rVV10": -1.11, "optB88-vdW": -1.08, "RPBE": -0.41}, "in_rev-vdW-DF2": {"copies_by_their_bonds": {"C to 1 Cu": 7, "C to 3 Cu": 3}, "bonds_to_the_slab_Å": {"C–Cu": "1.99 to 2.24"}, "to_the_nearest_other_copy_Å": "2.85 to 3.12", "mean_bader_charge_e": -0.26, "work_function_eV": 4.67, "largest_move_of_a_slab_atom_Å": 0.25, "the_last_copy_is_bonded": "C to 1 Cu", "the_last_copy's_wavenumbers_cm-1": "246 301 325 402 562 615 1065 1393 1422 3019 3107 3167", "structure_Å": "C 1.69 0.92 2.05; C -2.80 4.42 1.49; C 2.65 4.23 1.50; C 0.09 9.05 1.49; C 1.92 6.91 2.15; C -0.11 3.71 2.14; C -1.86 7.07 2.16; C 5.08 2.96 2.25; C 8.55 1.01 2.04; C 5.04 6.91 2.05"}}, {"copies": 11, "per_nm²": 12.2, "each_further_copy_eV": {"rev-vdW-DF2": 1.7, "r²SCAN+rVV10": 1.77, "optB88-vdW": 1.85, "RPBE": 2.48, "range": "0.78 eV, 40% of their mean size (0.15 eV without RPBE)", "signs": "agree"}, "mean_of_all_copies_eV": {"rev-vdW-DF2": -0.87, "r²SCAN+rVV10": -0.85, "optB88-vdW": -0.81, "RPBE": -0.14}, "in_rev-vdW-DF2": {"copies_by_their_bonds": {"C to 1 Cu": 5, "C to 2 Cu": 3, "C to 3 Cu": 3}, "bonds_to_the_slab_Å": {"C–Cu": "2.06 to 2.26"}, "to_the_nearest_other_copy_Å": "2.79 to 3.13", "mean_bader_charge_e": -0.29, "work_function_eV": 4.78, "largest_move_of_a_slab_atom_Å": 0.54, "the_last_copy_is_bonded": "C to 2 Cu", "the_last_copy's_wavenumbers_cm-1": "334 368 378 516 561 590 1072 1448 1469 3069 3153 3173", "structure_Å": "C 2.52 1.34 1.70; C -2.39 4.41 1.50; C 2.51 4.44 1.44; C 0.09 8.70 1.50; C 2.21 7.07 2.55; C 0.08 3.39 2.55; C 5.23 8.76 1.88; C -2.02 7.06 2.55; C 5.17 2.91 2.32; C 7.87 1.35 1.70; C 5.20 5.98 1.70"}}], "denser_layers": "The search stopped once further copies bound over 3.5 eV more weakly than a lone one on PET-MAD. Beyond 9 in the cell further copies are unbound against CH3(g) in every method, so those rows are forced packings. A real layer may saturate well before that.", "lower_structures": ["In rev-vdW-DF2, with 10 in the cell, a start in which one of the slab's atoms left its site ended 1.29 eV a cell lower, so that layer is at best metastable."], "whether_the_methods_agree_on_further_copies": {"margin_eV": 0.05, "on_each_member's_sign": {"agree": 8, "disagree": 1, "too_close_to_tell": 1}, "on_each_pair's_order": {"agree": 31, "disagree": 2, "too_close_to_tell": 12}}, "run_times": ["a search for a fragment's layers with the learned potential PET-MAD (108 atoms): 2,390 s on 16 vCPUs (AMD EPYC).", "anneals by molecular dynamics, and relaxations with a learned potential, and not DFT, 10 runs (68 to 108 atoms): 88 to 159 s each on one shared H100.", "relaxations with a learned potential, and not DFT, 10 runs (68 to 108 atoms): 1 to 3 s each on one shared H100.", "rev-vdW-DF2 relaxation of a slab in our DFT code, 42 runs (64 to 108 atoms): 32 to 368 s each on 16 vCPUs (AMD EPYC, Intel Xeon).", "rev-vdW-DF2 single point on a slab in our DFT code, with a search for lower electronic states, 12 runs (64 to 108 atoms): 61 to 1,184 s each on 16 vCPUs (AMD EPYC, Intel Xeon).", "r²SCAN+rVV10 single point on a slab in our DFT code, with a search for lower electronic states, 11 runs (64 to 108 atoms): 156 to 625 s each on 16 vCPUs (AMD EPYC, Intel Xeon).", "optB88-vdW single point on a slab in our DFT code, with a search for lower electronic states, 11 runs (64 to 108 atoms): 51 to 212 s each on 16 vCPUs (AMD EPYC, Intel Xeon).", "RPBE single point on a slab in our DFT code, with a search for lower electronic states, 11 runs (64 to 108 atoms): 41 to 91 s each on 16 vCPUs (AMD EPYC, Intel Xeon).", "rev-vdW-DF2 force constants of an adsorbate by finite differences in our DFT code, 10 runs (68 to 108 atoms): 245 to 1,189 s each on 16 vCPUs (AMD EPYC, Intel Xeon)."]}